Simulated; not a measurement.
{"formula": "Ba2ZrMoO6", "space_group": "I4/mmm", "property": "dielectric response", "method": {"name": "r²SCAN+U (U = 2.7 eV on Mo) finite displacements for the vibrations and the Born charges, by forces and Berry phases, and HSE06 perturbation theory for the electronic permittivity, at 0 K, in its magnetic order", "program": "dft", "known_error": "In our tests of this method on magnetic insulators in which HSE06 gave a value, most of them with a U, the electronic permittivity was typically 5% from the measured one (12 crystals, whose mean errors reached 10%), and the static one typically 7% (15, many measured at room temperature, whose mean errors reached 21%), but no tested crystal had a moment on a 4d or 5d metal."}, "notes": ["Perturbation theory here doesn't take r²SCAN with spin, so the electronic permittivity is HSE06's, on the same structure.", "The indices and the reflectance, at normal incidence, hold well below the gap and above the vibrations, and the polarisability is by Clausius and Mossotti's relation. A single permittivity is a mean over directions, and the single index and the reflectance follow from the mean electronic permittivity. The principal indices are listed lowest first, and the birefringence is their spread.", "Tensors have x along a and y in the plane of a and b, and a Born tensor is that of the atom at its site's listed position, with a row for each direction of the field. An element's sites are numbered in the structure's order.", "The listed frequencies are harmonic, at Γ and transverse, with each degenerate set given once. Stability away from Γ wasn't calculated.", "The remaining notes are on the crystal's structure and ground state.", "The gap in r²SCAN+U may be too narrow, but a U on Mo or W can also open a gap in a crystal that is really a metal.", "r²SCAN+U can choose the wrong magnetic order, or give one to a crystal that really has none.", "With a U, an order of the d orbitals can distort a crystal far more than it really does."], "caution": "Some of these results are doubtful; see the notes after them.", "values": {"static_permittivity": 32.8, "electronic_permittivity": 5.1, "ionic_permittivity": 27.7, "refractive_index": 2.26, "principal_refractive_indices": [2.257, 2.257, 2.264], "birefringence": 0.007, "reflectance_below_the_gap": 0.149, "electronic_polarisability_Å3_per_formula_unit": 19.6, "static_permittivity_tensor": [[38.8, 0, 0], [0, 38.8, 0], [0, 0, 20.8]], "electronic_permittivity_tensor": [[5.09, 0, 0], [0, 5.09, 0], [0, 0, 5.13]], "born_charges_e": [{"site": "Ba", "mean": 2.76, "tensor": [[2.79, 0, 0], [0, 2.79, 0], [0, 0, 2.72]]}, {"site": "Zr", "mean": 6.53, "tensor": [[6.59, 0, 0], [0, 6.59, 0], [0, 0, 6.4]]}, {"site": "Mo", "mean": 5.39, "tensor": [[5.97, 0, 0], [0, 5.97, 0], [0, 0, 4.22]]}, {"site": "O1", "mean": -2.8, "tensor": [[-1.9, 0, 0], [0, -1.9, 0], [0, 0, -4.59]]}, {"site": "O2", "mean": -2.96, "tensor": [[-3.58, -1.57, 0], [-1.57, -3.58, 0], [0, 0, -1.72]]}], "infrared_active_frequencies_cm-1": [122, 133, 196, 274, 281, 316, 334, 487, 505], "permittivity_that_each_adds": [7.19, 1.89, 10.1, 3.05, 1.25, 0.43, 1.22, 0.86, 1.72], "other_optical_frequencies_cm-1": [88, 103, 111, 111, 281, 344, 391, 542, 589, 793], "highest_polar_longitudinal_frequency_cm-1": 714}, "structure": {"cell": {"a": 5.826, "c": 8.394}, "sites": [["Ba", "4d", 0, 0.5, 0.25], ["Zr", "2a", 0, 0, 0], ["Mo", "2b", 0, 0, 0.5], ["O", "4e", 0, 0, 0.2487], ["O", "8h", 0.2553, 0.2553, 0]], "relaxed_in": "r²SCAN+U (U = 2.7 eV on Mo)", "starting_structure": "a calculated one from the Alexandria database"}, "ground_state": {"method": "r²SCAN+U", "program": "dft", "energy_above_hull_meV_per_atom": 2, "magnetic_order": "antiferromagnetic"}, "notes_on_the_results": {"notes": ["Of the 27.7 that the ions add to the mean permittivity, 10.1 comes from the vibration at 196 cm⁻¹ (kinetic energy 74% O and 17% Zr), 7.19 from that at 122 cm⁻¹ (49% Ba, 26% O and 14% Mo) and 3.05 from that at 274 cm⁻¹ (69% O and 31% Zr). The polar vibrations' mean frequency, weighted by what each adds and taken over inverse squares, is 173 cm⁻¹.", "The lowest optical vibration's kinetic energy is 100% O, and the highest one's 100% O.", "Where the gap without exact exchange is narrow or closed, as it is here, HSE06's electronic permittivity can be far off.", "The structure's symmetry forbids piezoelectricity.", "For comparison, the crystal was relaxed again and calculated wholly in PBEsol, with a U of 4.38 eV on Mo. Its volume there is 1.9% smaller. Its gap on the k-mesh is then 0.66 eV. That gives a mean electronic permittivity of 5.71 and a static one of 34.8, with the lowest vibration at 57 cm⁻¹. That relaxation, and any run in PBEsol with phonons or Berry phases, count in this record's times, but not in its values.", "The remaining notes are on the crystal's structure and ground state.", "The crystal's relaxation began in space group Fm-3m with 10 atoms in the primitive cell, and didn't keep that symmetry.", "Against the structure on which the magnetic orders were first compared, the lowest one's relaxation strains the crystal by up to 1.4%."]}, "run_times": {"this_property": ["r²SCAN+U finite-difference Γ-point phonons with their ground state (20 atoms, 150 k-points, spin-polarised): 4.5 min on 16 vCPUs (AMD EPYC).", "r²SCAN+U single point with Berry-phase polarisation, 13 runs (20 atoms, 245 k-points, spin-polarised): 13 to 90 s each on 16 vCPUs (AMD EPYC), summing to 7.6 min.", "HSE06 single point (20 atoms, 36 k-points, spin-polarised): 3.7 min on 16 vCPUs (AMD EPYC).", "HSE06 DFPT permittivity and Born charges with their ground state (20 atoms, 36 k-points, further k-points of its own for the field's response, spin-polarised): 3.6 min on 32 vCPUs (AMD EPYC).", "PBEsol+U single point, 5 runs (20 atoms, spin-polarised): from 10 s (36 k-points) to 29 s (150 k-points) on 4 vCPUs (AMD EPYC), summing to 74 s.", "PBEsol+U single point (20 atoms, 256 k-points, spin-polarised): 16 s on 16 vCPUs (AMD EPYC).", "PBEsol+U search for the lowest filling of the orbitals, 2 runs (20 atoms, 8 k-points, spin-polarised, light settings): 7 to 36 s each on 4 vCPUs (AMD EPYC).", "PBEsol+U relaxation (20 atoms, 64 k-points, spin-polarised, 7 steps): 15 s on 16 vCPUs (AMD EPYC).", "PBEsol+U single point with band energies, 2 runs (20 atoms, 150 k-points, spin-polarised): 8 s (bands at 14 k-points) and 13 s (bands at 68 k-points) on 16 vCPUs (AMD EPYC).", "PBEsol+U DFPT Γ-point phonons, permittivity and Born charges with their ground state (20 atoms, 150 k-points, 600-point k-mesh for the field's response in a reduced basis, spin-polarised): 36 min on 16 vCPUs (AMD EPYC).", "Together these used 16 vCPU-hours."]}}